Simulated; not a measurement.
{"material": "amorphous Si₀.₆P₀.₄O₂.₂ on monolayer WS₂", "family": "amorphous insulators on monolayer channels", "design": {"channel": "WS2", "host": "Si", "guest": "P", "share": 0.4, "nitrogen": 0}, "what": "one periodic stack of amorphous Si₀.₆P₀.₄O₂.₂ and monolayer WS₂, with two interfaces", "formula": "W12H8O92P16S24Si24", "method": "A stack is periodic, with one perfect trigonal prismatic sheet of 12 formula units between the two faces of a film of the insulator. The film was melted and quenched alone by the learned potential PET-MAD, with every mass set to 25 u, and four hydrogens on each face, which extra anions balance (two H₂O in an oxide). Restraints kept it within 21 Å, the anions apart, and each hydrogen on an anion near its face. That potential, with D3's dispersion, laid the sheet on the film and set the stack's height. Then r²SCAN+rVV10 relaxed its atoms for up to about eight steps at Γ, and r²SCAN at one other k-point lined up the sheet and the film's middle by the potentials at their atoms. The insulator's edges are medians over 6 cells of the glass alone, which PET-MAD quenched and r²SCAN relaxed. They are from PBE0 with 1/ε∞ of exact exchange, in one snapshot of PET-MAD's zero-point and 300 K vibrations. The sheet is cut from the 2H crystal, as r²SCAN+rVV10 relaxes that. Its edges are the free sheet's in HSE06, each moved as spin–orbit coupling moves r²SCAN's. The code is our DFT code, but for the crystal, the spin–orbit shifts and the glass's ε∞, which are VASP's.", "check_against_measurements": {"summary": "This method failed its check, against 20 barriers for holes by photoemission on MoS₂ and WS₂ of one or more layers. A change of insulator was 1.31 eV off (root mean square), where 0.5 was allowed and predicting no change gives 1.28. The values were 1.0 eV off, and the worst, one each of TiO₂ and ZnO, 2.5 eV. Three changes of channel on silica were 0.95 eV off, against 0.57. Six conduction edges by internal photoemission were from 0.4 eV too low to 1.4 eV too high. These figures are from before hydrogen was tethered to the anions in the melt. The channel's gap, which the barrier for electrons subtracts, is unchecked, as are the density, the permittivity and the bonds.", "properties": {}}, "caveats": ["The barriers rest on the dipoles of the film's faces, which the potential and the assumed amount of hydrogen set, and the standard errors leave that out. The potential feels no long-range field, and nothing keeps a film unpolarised. So a stack's barriers are for the film's middle, between faces whose own can differ by 2 eV. An insulator that is grown on a sheet may meet it quite differently, and its screening of the sheet's gap isn't included.", "A stack has a gap if r²SCAN gives it over 0.3 eV at its one k-point. The others are averaged in, and the mean is unsound if they are the majority.", "By our own rule, a cell is partly crystallised if its cations' strongest Bragg peak is over half a perfect crystal's. Glassy ones have 0.15 to 0.4 of it, and some lie between.", "The hybrid's gaps of these glasses can miss those of real films by about 2 eV either way. Silica's is 9.9 eV against a measured 8.9 (Afanas'ev and Stesmans, 2000).", "The quick quench leaves defects in some films, such as molecules of water, or silicon with under four anions."], "against_photoemission": "This very pair wasn't compared. In the check's SiO₂ on monolayer WS₂, the barrier for holes is 0.97 eV above one group's measured value. In the check's SiO₂ on multilayer WS₂, the insulator's conduction edge over the channel's valence edge is 0.59 eV above one group's measured value, and the barrier for holes is 0.85 eV above one group's measured value. This design may miss by another amount.", "this_stack": {"electron_barrier_ev": 3.817, "hole_barrier_ev": 3.852, "r2scan_gap_at_one_k_point_ev": 0.144}, "mean_of_all_stacks": {"electron_barrier_ev": 2.671, "hole_barrier_ev": 4.995, "percent_with_a_gap": 56.25}, "partly_crystallised": false, "strongest_bragg_peak_of_the_cations": 0.227, "closest_pair_across_without_hydrogen": {"atoms": "S–O", "angstrom": 2.71}, "hydrogens_on_no_anion": 0, "oxygens_with_two_or_more_hydrogens": 0, "silicons_with_under_four_anions": 0, "quench_ps": 14.4, "structure_from_learned_potential": {"lattice_angstrom": [[10.97, 0.0, 0.0], [-5.485, 9.5, 0.0], [0.0, 0.0, 27.608]], "sites_fractional": [["W", 0.1603, 0.6545, 0.0627], ["S", 0.8275, 0.3206, 0.0071], ["S", 0.8273, 0.3222, 0.1204], ["W", 0.3274, 0.9892, 0.0633], ["S", 0.9932, 0.6547, 0.0065], ["S", 0.9933, 0.6528, 0.119], ["W", 0.1613, 0.1551, 0.064], ["S", 0.8286, 0.8222, 0.0068], ["S", 0.827, 0.8209, 0.1201], ["W", 0.3282, 0.489, 0.0636], ["S", 0.9955, 0.1552, 0.0074], ["S", 0.9941, 0.1551, 0.1204], ["W", 0.4952, 0.8221, 0.0624], ["S", 0.1607, 0.4872, 0.0067], ["S", 0.1613, 0.4896, 0.1198], ["W", 0.4938, 0.3215, 0.0635], ["S", 0.16, 0.9878, 0.0075], ["S", 0.1612, 0.9881, 0.1204], ["W", 0.6608, 0.6549, 0.0629], ["S", 0.3269, 0.3215, 0.0073], ["S", 0.3285, 0.3233, 0.1206], ["W", 0.8278, 0.9884, 0.0635], ["S", 0.494, 0.6544, 0.0062], ["S", 0.4956, 0.6572, 0.1191], ["W", 0.661, 0.1549, 0.0638], ["S", 0.3273, 0.8225, 0.0061], ["S", 0.3281, 0.8225, 0.118], ["W", 0.8265, 0.487, 0.0632], ["S", 0.4948, 0.155, 0.0071], ["S", 0.4935, 0.1553, 0.12], ["W", 0.9941, 0.8211, 0.0638], ["S", 0.6604, 0.4873, 0.0067], ["S", 0.6604, 0.4886, 0.1199], ["W", 0.9938, 0.3213, 0.0637], ["S", 0.6624, 0.9902, 0.0066], ["S", 0.6601, 0.9873, 0.1197], ["O", 0.9677, 0.9593, 0.8709], ["O", 0.5792, 0.1581, 0.3009], ["O", 0.6753, 0.2405, 0.812], ["Si", 0.9808, 0.001, 0.3848], ["Si", 0.5261, 0.0796, 0.81], ["Si", 0.5322, 0.9056, 0.7218], ["O", 0.3271, 0.2737, 0.7537], ["O", 0.1015, 0.6328, 0.6781], ["O", 0.4945, 0.6997, 0.3685], ["O", 0.8249, 0.5698, 0.2221], ["O", 0.2746, 0.5964, 0.4289], ["O", 0.0266, 0.442, 0.739], ["P", 0.8221, 0.6914, 0.4278], ["Si", 0.0891, 0.6696, 0.3259], ["Si", 0.19, 0.5159, 0.4771], ["O", 0.9282, 0.6138, 0.759], ["O", 0.7614, 0.6862, 0.7287], ["Si", 0.057, 0.6898, 0.4815], ["Si", 0.6465, 0.7128, 0.7007], ["O", 0.9136, 0.8484, 0.4132], ["Si", 0.922, 0.1002, 0.293], ["O", 0.4554, 0.7557, 0.8265], ["Si", 0.135, 0.2701, 0.4252], ["O", 0.3247, 0.0439, 0.4087], ["O", 0.5543, 0.5546, 0.9019], ["O", 0.1713, 0.4851, 0.2631], ["Si", 0.5415, 0.417, 0.8774], ["P", 0.0722, 0.4671, 0.6818], ["O", 0.3781, 0.7764, 0.738], ["O", 0.557, 0.7437, 0.5542], ["O", 0.6798, 0.7379, 0.6426], ["O", 0.3487, 0.9585, 0.2224], ["Si", 0.42, 0.7304, 0.4124], ["Si", 0.8056, 0.4879, 0.2728], ["P", 0.6578, 0.5555, 0.5091], ["P", 0.9203, 0.7475, 0.743], ["O", 0.5163, 0.7666, 0.4645], ["O", 0.1972, 0.7763, 0.2848], ["O", 0.2394, 0.5198, 0.6844], ["O", 0.0049, 0.1084, 0.4289], ["O", 0.9263, 0.6004, 0.3103], ["O", 0.4195, 0.2271, 0.2466], ["Si", 0.3309, 0.7622, 0.7942], ["O", 0.1968, 0.1304, 0.914], ["O", 0.426, 0.5449, 0.6154], ["O", 0.4787, 0.2831, 0.9124], ["P", 0.7649, 0.3523, 0.8501], ["O", 0.4936, 0.5713, 0.7072], ["O", 0.1409, 0.3533, 0.4753], ["O", 0.0703, 0.5518, 0.492], ["O", 0.4213, 0.3694, 0.8325], ["O", 0.1371, 0.783, 0.3706], ["O", 0.2746, 0.704, 0.2117], ["O", 0.6934, 0.4476, 0.8549], ["O", 0.0455, 0.2598, 0.3012], ["O", 0.6795, 0.863, 0.8959], ["O", 0.6378, 0.1351, 0.21], ["P", 0.4612, 0.6112, 0.3193], ["Si", 0.5858, 0.6494, 0.5975], ["P", 0.6362, 0.1143, 0.6432], ["P", 0.2808, 0.1203, 0.5571], ["O", 0.6726, 0.5971, 0.5637], ["O", 0.1886, 0.1331, 0.8236], ["O", 0.3174, 0.596, 0.5193], ["O", 0.8831, 0.0021, 0.3422], ["O", 0.5691, 0.028, 0.7611], ["O", 0.279, 0.2643, 0.4169], ["O", 0.9646, 0.0318, 0.2485], ["O", 0.1136, 0.0183, 0.5705], ["P", 0.013, 0.6903, 0.6517], ["O", 0.425, 0.1557, 0.8061], ["Si", 0.0124, 0.5387, 0.7808], ["P", 0.3061, 0.5951, 0.2386], ["Si", 0.1465, 0.4165, 0.3252], ["O", 0.4116, 0.2392, 0.3419], ["O", 0.1329, 0.0506, 0.3596], ["O", 0.7508, 0.9663, 0.8198], ["P", 0.2746, 0.1928, 0.7009], ["P", 0.133, 0.0291, 0.8735], ["Si", 0.1303, 0.8773, 0.5666], ["O", 0.0919, 0.7807, 0.2044], ["O", 0.9299, 0.644, 0.4429], ["O", 0.763, 0.6996, 0.4821], ["O", 0.5294, 0.1298, 0.6065], ["O", 0.4033, 0.1742, 0.6881], ["O", 0.2947, 0.9803, 0.5489], ["P", 0.2253, 0.815, 0.2297], ["O", 0.5563, 0.0114, 0.8587], ["O", 0.1273, 0.8086, 0.6189], ["O", 0.6654, 0.4323, 0.4962], ["O", 0.3392, 0.9108, 0.8091], ["O", 0.9751, 0.8601, 0.7782], ["O", 0.2867, 0.3192, 0.672], ["O", 0.6477, 0.4187, 0.2939], ["O", 0.6412, 0.8463, 0.7224], ["O", 0.4023, 0.8614, 0.3993], ["O", 0.9998, 0.7859, 0.6925], ["P", 0.3396, 0.2292, 0.8052], ["O", 0.8968, 0.1397, 0.8972], ["O", 0.5306, 0.9655, 0.6684], ["O", 0.3739, 0.5438, 0.2048], ["O", 0.5853, 0.6117, 0.3019], ["O", 0.1699, 0.6392, 0.8022], ["O", 0.1084, 0.3495, 0.3822], ["Si", 0.5122, 0.2621, 0.2957], ["Si", 0.7061, 0.1841, 0.2639], ["O", 0.3509, 0.1861, 0.6062], ["O", 0.7756, 0.0916, 0.2795], ["Si", 0.2921, 0.155, 0.3811], ["O", 0.7615, 0.1189, 0.6241], ["O", 0.8265, 0.3506, 0.2638], ["P", 0.5052, 0.2411, 0.6392], ["O", 0.0289, 0.7521, 0.5307], ["O", 0.5067, 0.5465, 0.4962], ["O", 0.7098, 0.5981, 0.3958], ["P", 0.4751, 0.6673, 0.5084], ["O", 0.6393, 0.233, 0.6754], ["O", 0.1196, 0.5473, 0.3416], ["O", 0.3226, 0.4705, 0.3298], ["O", 0.2034, 0.8125, 0.4605], ["O", 0.7824, 0.3009, 0.8973], ["O", 0.568, 0.3944, 0.6348], ["O", 0.9118, 0.4463, 0.8253], ["O", 0.1721, 0.9186, 0.8658], ["O", 0.312, 0.2162, 0.5168], ["Si", 0.8371, 0.9906, 0.8715], ["Si", 0.2644, 0.8781, 0.4073], ["Si", 0.5977, 0.8896, 0.8494], ["O", 0.1377, 0.0683, 0.7036], ["Si", 0.3646, 0.4894, 0.6695], ["O", 0.4076, 0.6894, 0.2826], ["O", 0.8826, 0.5864, 0.6292], ["H", 0.3805, 0.1294, 0.236], ["H", 0.9192, 0.6511, 0.2166], ["H", 0.5378, 0.0638, 0.2117], ["H", 0.0613, 0.0548, 0.2474], ["H", 0.3749, 0.226, 0.9165], ["H", 0.8466, 0.1941, 0.8976], ["H", 0.617, 0.6533, 0.8953], ["H", 0.2628, 0.913, 0.8334]]}, "structure_after_r2scan": {"lattice_angstrom": [[10.97, 0.0, 0.0], [-5.485, 9.5, 0.0], [0.0, 0.0, 27.608]], "sites_fractional": [["W", 0.1582, 0.6418, 0.0634], ["S", 0.8246, 0.3073, 0.0079], ["S", 0.8243, 0.3078, 0.1212], ["W", 0.3221, 0.9747, 0.0634], ["S", 0.9898, 0.6398, 0.0069], ["S", 0.9904, 0.6386, 0.1199], ["W", 0.1594, 0.1424, 0.0643], ["S", 0.8251, 0.808, 0.0075], ["S", 0.8244, 0.8072, 0.121], ["W", 0.3229, 0.4747, 0.0642], ["S", 0.9913, 0.1402, 0.0079], ["S", 0.991, 0.1402, 0.1211], ["W", 0.4916, 0.8058, 0.0634], ["S", 0.1565, 0.4732, 0.0072], ["S", 0.1574, 0.4749, 0.1204], ["W", 0.4904, 0.3057, 0.0642], ["S", 0.1553, 0.9735, 0.0076], ["S", 0.1572, 0.9738, 0.1208], ["W", 0.659, 0.642, 0.0639], ["S", 0.3244, 0.3083, 0.008], ["S", 0.325, 0.3089, 0.1212], ["W", 0.8229, 0.9741, 0.0643], ["S", 0.4912, 0.6401, 0.0069], ["S", 0.491, 0.6409, 0.1199], ["W", 0.659, 0.1425, 0.0645], ["S", 0.3246, 0.808, 0.0065], ["S", 0.3249, 0.8092, 0.1186], ["W", 0.822, 0.4734, 0.0641], ["S", 0.4912, 0.1406, 0.0074], ["S", 0.4897, 0.1397, 0.1206], ["W", 0.9908, 0.8053, 0.0644], ["S", 0.6568, 0.4734, 0.0076], ["S", 0.6566, 0.4738, 0.1208], ["W", 0.9906, 0.3058, 0.0644], ["S", 0.6583, 0.9753, 0.0074], ["S", 0.6566, 0.9737, 0.1206], ["O", 0.9834, 0.9704, 0.8689], ["O", 0.5711, 0.1561, 0.3008], ["O", 0.6894, 0.2395, 0.8099], ["Si", 0.9778, 0.0066, 0.3906], ["Si", 0.5346, 0.0764, 0.8079], ["Si", 0.5417, 0.9108, 0.7184], ["O", 0.352, 0.284, 0.7522], ["O", 0.1031, 0.6459, 0.6771], ["O", 0.4866, 0.6982, 0.3674], ["O", 0.8231, 0.5641, 0.2218], ["O", 0.272, 0.6048, 0.4299], ["O", 0.0345, 0.4528, 0.7356], ["P", 0.8246, 0.6959, 0.4296], ["Si", 0.0846, 0.6723, 0.3267], ["Si", 0.192, 0.526, 0.479], ["O", 0.9301, 0.6166, 0.7579], ["O", 0.7555, 0.6779, 0.7266], ["Si", 0.0617, 0.7015, 0.4838], ["Si", 0.6445, 0.7078, 0.6968], ["O", 0.9161, 0.8566, 0.4205], ["Si", 0.9121, 0.0956, 0.2996], ["O", 0.4658, 0.7595, 0.8231], ["Si", 0.1376, 0.2788, 0.4278], ["O", 0.3219, 0.0495, 0.4073], ["O", 0.5807, 0.5661, 0.9012], ["O", 0.1566, 0.477, 0.2647], ["Si", 0.5603, 0.4261, 0.8766], ["P", 0.0716, 0.4786, 0.6778], ["O", 0.3877, 0.7825, 0.7347], ["O", 0.5664, 0.7383, 0.552], ["O", 0.6784, 0.7231, 0.6387], ["O", 0.3461, 0.9524, 0.2211], ["Si", 0.4182, 0.7353, 0.4118], ["Si", 0.802, 0.4849, 0.2733], ["P", 0.64, 0.5379, 0.504], ["P", 0.9133, 0.7459, 0.7433], ["O", 0.5196, 0.7707, 0.4629], ["O", 0.1916, 0.7794, 0.2852], ["O", 0.2379, 0.5301, 0.6784], ["O", 0.0103, 0.1169, 0.4343], ["O", 0.9224, 0.6, 0.3103], ["O", 0.4204, 0.2272, 0.2435], ["Si", 0.343, 0.7741, 0.7913], ["O", 0.2144, 0.1337, 0.9123], ["O", 0.4187, 0.5378, 0.6124], ["O", 0.4979, 0.2944, 0.9126], ["P", 0.777, 0.3533, 0.8472], ["O", 0.4868, 0.5748, 0.7049], ["O", 0.1484, 0.3647, 0.4779], ["O", 0.0747, 0.5638, 0.4957], ["O", 0.4351, 0.3793, 0.8329], ["O", 0.1328, 0.7864, 0.3712], ["O", 0.2552, 0.6928, 0.2123], ["O", 0.7059, 0.4494, 0.8512], ["O", 0.0354, 0.2562, 0.3059], ["O", 0.6929, 0.8644, 0.8926], ["O", 0.6374, 0.1292, 0.2113], ["P", 0.4499, 0.6068, 0.3191], ["Si", 0.5805, 0.6315, 0.5948], ["P", 0.6375, 0.1336, 0.6477], ["P", 0.289, 0.1373, 0.5539], ["O", 0.6498, 0.562, 0.5602], ["O", 0.2053, 0.143, 0.8216], ["O", 0.3226, 0.6095, 0.5199], ["O", 0.8718, 0.0044, 0.3505], ["O", 0.5868, 0.0324, 0.7586], ["O", 0.2804, 0.2743, 0.4153], ["O", 0.954, 0.0198, 0.2574], ["O", 0.1248, 0.0388, 0.5716], ["P", 0.0167, 0.7071, 0.6519], ["O", 0.444, 0.1672, 0.8083], ["Si", 0.0216, 0.5473, 0.7785], ["P", 0.2896, 0.5863, 0.2393], ["Si", 0.1372, 0.415, 0.328], ["O", 0.4, 0.2384, 0.3383], ["O", 0.1246, 0.0543, 0.3617], ["O", 0.7626, 0.9689, 0.8166], ["P", 0.2655, 0.1963, 0.7031], ["P", 0.1464, 0.0414, 0.8703], ["Si", 0.1389, 0.8962, 0.5681], ["O", 0.0855, 0.7838, 0.205], ["O", 0.9316, 0.649, 0.4461], ["O", 0.7527, 0.6887, 0.4827], ["O", 0.5404, 0.1552, 0.6078], ["O", 0.3696, 0.1551, 0.68], ["O", 0.304, 0.9969, 0.5506], ["P", 0.2182, 0.8128, 0.2298], ["O", 0.5717, 0.0142, 0.8573], ["O", 0.1331, 0.8306, 0.6213], ["O", 0.6439, 0.4161, 0.4869], ["O", 0.36, 0.9246, 0.8065], ["O", 0.9569, 0.8528, 0.7805], ["O", 0.2749, 0.3207, 0.674], ["O", 0.6434, 0.4181, 0.2937], ["O", 0.6484, 0.8487, 0.7156], ["O", 0.4002, 0.8661, 0.3984], ["O", 0.0005, 0.7971, 0.6943], ["P", 0.3602, 0.2407, 0.8045], ["O", 0.9071, 0.1437, 0.8942], ["O", 0.5346, 0.9759, 0.6662], ["O", 0.3548, 0.5336, 0.2049], ["O", 0.5716, 0.6051, 0.3002], ["O", 0.1792, 0.6533, 0.7989], ["O", 0.1018, 0.3547, 0.3858], ["Si", 0.5068, 0.2619, 0.2942], ["Si", 0.7013, 0.1804, 0.2658], ["O", 0.3734, 0.2268, 0.598], ["O", 0.7673, 0.0871, 0.284], ["Si", 0.2875, 0.16, 0.3802], ["O", 0.7748, 0.1568, 0.6336], ["O", 0.822, 0.3468, 0.2657], ["P", 0.4988, 0.2522, 0.641], ["O", 0.0377, 0.7695, 0.5326], ["O", 0.4956, 0.5419, 0.4918], ["O", 0.7217, 0.6104, 0.3935], ["P", 0.4778, 0.6703, 0.5065], ["O", 0.6167, 0.2345, 0.6824], ["O", 0.1176, 0.5517, 0.3427], ["O", 0.3128, 0.4668, 0.331], ["O", 0.2055, 0.8228, 0.461], ["O", 0.7962, 0.3064, 0.8951], ["O", 0.5601, 0.406, 0.6461], ["O", 0.9245, 0.4496, 0.8228], ["O", 0.176, 0.9213, 0.862], ["O", 0.3086, 0.2175, 0.5099], ["Si", 0.8476, 0.995, 0.8683], ["Si", 0.263, 0.884, 0.4069], ["Si", 0.609, 0.8908, 0.8463], ["O", 0.1272, 0.0817, 0.7148], ["Si", 0.3587, 0.491, 0.667], ["O", 0.3941, 0.683, 0.2822], ["O", 0.8874, 0.6083, 0.6274], ["H", 0.3802, 0.1288, 0.2338], ["H", 0.9155, 0.649, 0.2174], ["H", 0.5374, 0.058, 0.2128], ["H", 0.0452, 0.0278, 0.2593], ["H", 0.3946, 0.2355, 0.9158], ["H", 0.8579, 0.1994, 0.8951], ["H", 0.6367, 0.6646, 0.8926], ["H", 0.2517, 0.9276, 0.8388]]}, "definitions": "The barrier for holes is the channel's valence edge less the insulator's, and that for electrons is the insulator's conduction edge less the channel's. By our own rule, the glass's valence edge passes over one filled level for every 20 anions, which in oxides usually puts it 0.2 to 0.7 eV under the highest, and with nitrogen can put it further. Its conduction edge passes over up to as many empty levels that are spread over fewer than ten atoms.", "run_times": ["r²SCAN and HSE06 on the channel in our DFT code, 2 runs (3 to 12 atoms): 22 to 28 s each on 16 vCPUs (AMD EPYC, Intel Xeon).", "melt, quench and vibrations of the glass with PET-MAD, 6 runs (112 atoms): 1,747 to 2,928 s each on 4 vCPUs (AMD EPYC).", "r²SCAN relaxation of the glass in our DFT code, 6 runs (112 atoms): 203 to 771 s each on 16 vCPUs (AMD EPYC, Intel Xeon).", "levels of the glass in our DFT code, once with HSE06 and twice with dielectric-dependent PBE0, 6 runs (112 atoms): 220 to 717 s each on 16 vCPUs (AMD EPYC, Intel Xeon).", "melt and quench of the film with PET-MAD, 16 runs (140 atoms): 918 to 2,385 s each on 4 vCPUs (AMD EPYC, Intel Xeon).", "relaxation of the sheet on the film with PET-MAD and D3, 16 runs (176 atoms): 372 to 1,249 s each on 4 vCPUs (AMD EPYC, Intel Xeon).", "r²SCAN+rVV10 relaxation of the stack in our DFT code, 16 runs (176 atoms): 63 to 156 s each on 16 vCPUs (AMD EPYC)."]}